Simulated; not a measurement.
{"formula": "Ni6PtSb", "space_group": "Fm-3m", "property": "magnetic ordering temperature, exchange couplings and magnons", "method": {"name": "r²SCAN linear response, with a classical Monte Carlo", "program": "The DFT code and UppASD 6.0.2"}, "notes": ["The spins are turned slightly, with all the electrons free to relax, and the energy is mapped on E = −Σ J e·e over pairs of unit vectors, so a positive J favours parallel spins.", "The Curie–Weiss temperature is much rougher than an ordering temperature, and can have the wrong sign where couplings compete.", "A coupling's neighbours are the number of such pairs that an atom of its first site has, on average.", "The values leave out spin–orbit coupling.", "The remaining notes are on the crystal's structure and ground state.", "r²SCAN can give a metal moments that are too large, or that the real one lacks, and can choose the wrong order."], "caution": "Some of these results are doubtful; see the notes after them.", "values": {"curie_temperature_K": 371, "mean_field_temperature_K": 444, "curie_weiss_temperature_K": 435, "model_keeps_the_order": true, "magnon_bandwidth_meV": 805, "mean_spins_with_what_they_induce_μB": {"Ni": 0.58, "Pt": 0.25}, "chief_couplings": [{"pair": "Ni–Ni", "distance_Å": 2.59, "neighbours": 8, "J_meV": 10.6}, {"pair": "Ni–Ni", "distance_Å": 3.66, "neighbours": 4, "J_meV": -2.1}, {"pair": "Ni–Ni", "distance_Å": 3.66, "neighbours": 2, "J_meV": -0.8}, {"pair": "Ni–Ni", "distance_Å": 4.48, "neighbours": 8, "J_meV": -0.9}, {"pair": "Ni–Ni", "distance_Å": 4.48, "neighbours": 8, "J_meV": -0.2}, {"pair": "Ni–Ni", "distance_Å": 5.18, "neighbours": 8, "J_meV": 3.0}, {"pair": "Ni–Ni", "distance_Å": 5.18, "neighbours": 2, "J_meV": 1.3}, {"pair": "Ni–Ni", "distance_Å": 5.18, "neighbours": 2, "J_meV": -0.1}, {"pair": "Ni–Ni", "distance_Å": 6.85, "neighbours": 16, "J_meV": 0.35}, {"pair": "Ni–Ni", "distance_Å": 6.85, "neighbours": 16, "J_meV": -0.1}, {"pair": "Ni–Ni", "distance_Å": 10.36, "neighbours": 2, "J_meV": -3.8}, {"pair": "Ni–Ni", "distance_Å": 10.36, "neighbours": 10, "J_meV": 0.1}, {"pair": "Ni–Pt", "distance_Å": 2.59, "neighbours": 2, "J_meV": 8.8}]}, "structure": {"cell": {"a": 7.323}, "sites": [["Ni", "24d", 0, 0.25, 0.25], ["Pt", "4a", 0, 0, 0], ["Sb", "4b", 0.5, 0.5, 0.5]], "relaxed_in": "r²SCAN", "starting_structure": "a calculated one, made by putting other elements into a structure from the Materials Project or the Crystallography Open Database and relaxing it with the learned potential PET-OMat"}, "ground_state": {"method": "r²SCAN", "program": "dft", "energy_above_hull_meV_per_atom": 44, "magnetic_order": "ferromagnetic"}, "notes_on_the_results": {"notes": ["In this calculation it is a metal.", "All of one atom's couplings add up to: Ni +118, Pt +89.6 meV. The model fades them out between 12 and 24 Å, and each sum is of the faded ones, though the chief couplings are given whole.", "In the model this order is stable against every small turn, so no spiral, canting or other order lies lower.", "Moments this small change their size as they turn, which the model leaves out, so the temperatures may be wrong by a factor of two or more. Couplings that oppose this order cancel 32% of those that favour it. The Monte Carlo's figure is sensitive to errors in that share.", "The magnons are from linear spin-wave theory without anisotropy, and the stiffness D of ħω = Dq² is 978 meV Å². That is an exchange stiffness A of 15 pJ/m. But the long waves depend too much on distant couplings for that to be given as a value. The higher magnons would be broadened by the electrons' spin flips. The model holds these small moments at a fixed size, so its magnons may be far off.", "The response is on a k-mesh of 1,024 points, with a smearing of 0.1 eV.", "A metal's distant couplings converge slowly. In our test on 142 metals of up to 16 atoms, by the force theorem, a k-mesh 1.5 times as fine, with the couplings faded out by 36 Å, changed the mean-field temperature by a median 1%. It changed those stiffnesses and magnon speeds that we would give as values by a median 3%, and one in ten by over 14%, and it reversed the order's stability against small turns in 9 of the metals."]}, "run_times": {"this_property": ["r²SCAN single point (8 atoms, 6×6×6 k-mesh, spin-polarised, light settings): 11 s on 4 vCPUs (AMD EPYC).", "r²SCAN single point with exchange couplings (8 atoms, 1,024 k-points, spin-polarised): 16 min on 8 vCPUs (Intel Xeon).", "UppASD, classical Heisenberg Monte Carlo temperature scan with the model's ground state and spin waves (7 spins and 14,485 couplings per cell, supercells of some thousands of spins): 14 min on 4 vCPUs (AMD EPYC).", "Together these used 3.1 vCPU-hours."]}}